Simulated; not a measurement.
{"series": "Capture at the (0/-1) level of P_Si in 4H-SiC, alone and with a neighbouring defect", "what_changes": "the neighbour", "about": "These values are gathered from the members' own records, and the series may have further members that aren't given here. A pair of members is compared in the methods that have both. The methods disagree on it if two put it in opposite orders, each by more than any stated margin, and it's otherwise too close to tell if one is within that margin. Signs are counted likewise. A percentage is null where the mean size is within the margin. Agreement between methods doesn't show that they're right.", "quantities": [{"quantity": "the level above the valence band, in eV", "methods_and_checks": ["DFT, in supercells of 120 to 224 sites, with the screened hybrid HSE06, r²SCAN with 1/ε∞ of exact exchange (DD-r²SCAN), the middle-range hybrid HISS and plain r²SCAN. Each has its own band edges and its own curves, along the line between the two charges' minima. A small v is a vacancy. HSE06's levels passed their lab check, missing 55 measured ones, mostly in Si, Ge and GaN, by 0.13 eV on average (10% of the gap), while HISS's and r²SCAN's failed it. HSE06's differences within a host missed by 0.14 eV, nearly their own mean size, its only three in oxides were about 0.4 eV too shallow, and no gate oxide or silicon nitride was checked."], "members": [{"member": "P_Si–v_C", "note": "It lies on the hexagonal site of Si and the quasi-cubic site of C.", "HSE06": 2.39, "DD-r²SCAN": 2.59, "HISS": 2.8, "r²SCAN": 2.02}, {"member": "Be_Si–P_Si", "note": "It lies on the hexagonal site of Si and the quasi-cubic site of Si.", "HSE06": 0.72, "DD-r²SCAN": 0.9, "r²SCAN": 0.42}, {"member": "C_Si–P_Si", "note": "It lies on the quasi-cubic site of Si and the quasi-cubic site of Si. 0 is never the stable charge.", "HSE06": 2.94, "DD-r²SCAN": 3.15, "HISS": 3.37, "r²SCAN": 2.57}, {"member": "P_Si–C_i", "note": "It lies on the hexagonal site of Si.", "DD-r²SCAN": 2.25, "HISS": 2.44, "r²SCAN": 1.7}, {"member": "Mg_Si–P_Si", "note": "It lies on the quasi-cubic site of Si and the quasi-cubic site of Si. Its own record has further notes.", "HSE06": 0.76, "DD-r²SCAN": 0.92, "r²SCAN": 0.48}]}, {"quantity": "the mean of the two charges' relaxation energies, in eV", "methods_and_checks": ["DFT, in supercells of 120 to 224 sites, with the screened hybrid HSE06, r²SCAN with 1/ε∞ of exact exchange (DD-r²SCAN), the middle-range hybrid HISS and plain r²SCAN. Each has its own band edges and its own curves, along the line between the two charges' minima. A small v is a vacancy. These missed their lab check: 20 in HSE06, mostly in GaN, were too large by 0.17 eV on average (53% of their mean), as an offset and not a factor, though changes within a host were good to 28%."], "members": [{"member": "P_Si–v_C", "note": "It lies on the hexagonal site of Si and the quasi-cubic site of C.", "HSE06": 0.54, "DD-r²SCAN": 0.58, "HISS": 0.63}, {"member": "Be_Si–P_Si", "note": "It lies on the hexagonal site of Si and the quasi-cubic site of Si. HSE06's, DD-r²SCAN's and r²SCAN's rest on an extended curve.", "HSE06": 0.63, "DD-r²SCAN": 0.69, "HISS": 0.82, "r²SCAN": 0.47}, {"member": "C_Si–P_Si", "note": "It lies on the quasi-cubic site of Si and the quasi-cubic site of Si. 0 is never the stable charge.", "HSE06": 0.66, "DD-r²SCAN": 0.74, "HISS": 0.79, "r²SCAN": 0.62}, {"member": "P_Si–C_i", "note": "It lies on the hexagonal site of Si.", "HSE06": 0.43, "DD-r²SCAN": 0.45, "HISS": 0.49}, {"member": "Mg_Si–P_Si", "note": "It lies on the quasi-cubic site of Si and the quasi-cubic site of Si. Its own record has further notes.", "HSE06": 0.37, "HISS": 0.48, "r²SCAN": 0.26}]}, {"quantity": "the classical barrier to capturing an electron, in eV, where the level is in the gap and the curves give one under 2.5", "methods_and_checks": ["DFT, in supercells of 120 to 224 sites, with the screened hybrid HSE06, r²SCAN with 1/ε∞ of exact exchange (DD-r²SCAN), the middle-range hybrid HISS and plain r²SCAN. Each has its own band edges and its own curves, along the line between the two charges' minima. A small v is a vacancy. These missed their lab check: half of 16 in HSE06 were 0.12 to 2.3 eV where the measured activation energy is under 0.09, so a high one doesn't show that the real capture is slow."], "members": [{"member": "P_Si–v_C", "note": "It lies on the hexagonal site of Si and the quasi-cubic site of C.", "HSE06": 0.03, "HISS": 0.07, "r²SCAN": 0.0}, {"member": "Be_Si–P_Si", "note": "It lies on the hexagonal site of Si and the quasi-cubic site of Si."}, {"member": "C_Si–P_Si", "note": "It lies on the quasi-cubic site of Si and the quasi-cubic site of Si. 0 is never the stable charge.", "HSE06": 0.07, "DD-r²SCAN": 0.04, "HISS": 0.06}, {"member": "P_Si–C_i", "note": "It lies on the hexagonal site of Si."}, {"member": "Mg_Si–P_Si", "note": "It lies on the quasi-cubic site of Si and the quasi-cubic site of Si. Its own record has further notes."}]}, {"quantity": "the classical barrier to capturing a hole, in eV, where the level is in the gap and the curves give one under 2.5", "methods_and_checks": ["DFT, in supercells of 120 to 224 sites, with the screened hybrid HSE06, r²SCAN with 1/ε∞ of exact exchange (DD-r²SCAN), the middle-range hybrid HISS and plain r²SCAN. Each has its own band edges and its own curves, along the line between the two charges' minima. A small v is a vacancy. These missed their lab check: half of 16 in HSE06 were 0.12 to 2.3 eV where the measured activation energy is under 0.09, so a high one doesn't show that the real capture is slow."], "members": [{"member": "P_Si–v_C", "note": "It lies on the hexagonal site of Si and the quasi-cubic site of C. HSE06's is not found, as too few points count."}, {"member": "Be_Si–P_Si", "note": "It lies on the hexagonal site of Si and the quasi-cubic site of Si. HSE06's, DD-r²SCAN's, HISS's and r²SCAN's rest on an extended curve.", "HSE06": 0.03, "DD-r²SCAN": 0.07, "HISS": 0.04, "r²SCAN": 0.01}, {"member": "C_Si–P_Si", "note": "It lies on the quasi-cubic site of Si and the quasi-cubic site of Si. 0 is never the stable charge. HSE06's, DD-r²SCAN's, HISS's and r²SCAN's rest on an extended curve."}, {"member": "P_Si–C_i", "note": "It lies on the hexagonal site of Si. HSE06's, DD-r²SCAN's, HISS's and r²SCAN's rest on an extended curve."}, {"member": "Mg_Si–P_Si", "note": "It lies on the quasi-cubic site of Si and the quasi-cubic site of Si. Its own record has further notes. HSE06's is 0.1 to 0.2, by where the extension begins. DD-r²SCAN's, HISS's and r²SCAN's rest on an extended curve."}]}]}